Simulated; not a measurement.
{"material": "amorphous Si₀.₉Ga₀.₁O₁.₆₇N₀.₁₉ on monolayer MoTe₂", "family": "amorphous insulators on monolayer channels", "design": {"channel": "MoTe2", "host": "Si", "guest": "Ga", "share": 0.1, "nitrogen": 0.1}, "what": "one periodic stack of amorphous Si₀.₉Ga₀.₁O₁.₆₇N₀.₁₉ and monolayer MoTe₂, with two interfaces", "formula": "Ga6Mo12H8N12O97Si51Te24", "method": "A stack is periodic, with one perfect trigonal prismatic sheet of 12 formula units between the two faces of a film of the insulator. The film was melted and quenched alone by the learned potential PET-MAD, with every mass set to 25 u, and four hydrogens on each face, which extra anions balance (two H₂O in an oxide). Restraints kept it within 21 Å, the anions apart, and each hydrogen on an anion near its face. That potential, with D3's dispersion, laid the sheet on the film and set the stack's height. Then r²SCAN+rVV10 relaxed its atoms for up to about eight steps at Γ, and r²SCAN at one other k-point lined up the sheet and the film's middle by the potentials at their atoms. The insulator's edges are medians over 6 cells of the glass alone, which PET-MAD quenched and r²SCAN relaxed. They are from PBE0 with 1/ε∞ of exact exchange, in one snapshot of PET-MAD's zero-point and 300 K vibrations. The sheet is cut from the 2H crystal, as r²SCAN+rVV10 relaxes that. Its edges are the free sheet's in HSE06, each moved as spin–orbit coupling moves r²SCAN's. The code is our DFT code, but for the crystal, the spin–orbit shifts and the glass's ε∞, which are VASP's.", "check_against_measurements": {"summary": "This method failed its check, against 20 barriers for holes by photoemission on MoS₂ and WS₂ of one or more layers. A change of insulator was 1.31 eV off (root mean square), where 0.5 was allowed and predicting no change gives 1.28. The values were 1.0 eV off, and the worst, one each of TiO₂ and ZnO, 2.5 eV. Three changes of channel on silica were 0.95 eV off, against 0.57. Six conduction edges by internal photoemission were from 0.4 eV too low to 1.4 eV too high. These figures are from before hydrogen was tethered to the anions in the melt. The channel's gap, which the barrier for electrons subtracts, is unchecked, as are the density, the permittivity and the bonds.", "properties": {}}, "caveats": ["The barriers rest on the dipoles of the film's faces, which the potential and the assumed amount of hydrogen set, and the standard errors leave that out. The potential feels no long-range field, and nothing keeps a film unpolarised. So a stack's barriers are for the film's middle, between faces whose own can differ by 2 eV. An insulator that is grown on a sheet may meet it quite differently, and its screening of the sheet's gap isn't included.", "A stack has a gap if r²SCAN gives it over 0.3 eV at its one k-point. The others are averaged in, and the mean is unsound if they are the majority.", "By our own rule, a cell is partly crystallised if its cations' strongest Bragg peak is over half a perfect crystal's. Glassy ones have 0.15 to 0.4 of it, and some lie between.", "The hybrid's gaps of these glasses can miss those of real films by about 2 eV either way. Silica's is 9.9 eV against a measured 8.9 (Afanas'ev and Stesmans, 2000).", "The quick quench leaves defects in some films, such as molecules of water, or silicon with under four anions."], "against_photoemission": "This very pair wasn't compared. In the check's SiO₂ on multilayer MoTe₂, the insulator's conduction edge over the channel's valence edge is 0.28 eV below one group's measured value. Nitrogen moves the valence edge, and this design may miss by another amount.", "this_stack": {"electron_barrier_ev": 1.849, "hole_barrier_ev": 4.942, "r2scan_gap_at_one_k_point_ev": 1.172}, "mean_of_all_stacks": {"electron_barrier_ev": 2.144, "hole_barrier_ev": 4.65, "percent_with_a_gap": 75.0}, "partly_crystallised": false, "strongest_bragg_peak_of_the_cations": 0.171, "closest_pair_across_without_hydrogen": {"atoms": "Te–O", "angstrom": 2.97}, "hydrogens_on_no_anion": 0, "oxygens_with_two_or_more_hydrogens": 0, "silicons_with_under_four_anions": 2, "quench_ps": 13.8, "structure_from_learned_potential": {"lattice_angstrom": [[12.271, 0.0, 0.0], [-6.135, 10.627, 0.0], [0.0, 0.0, 28.696]], "sites_fractional": [["Mo", 0.1737, 0.6963, 0.0625], ["Te", 0.8376, 0.3624, 0.9982], ["Te", 0.8411, 0.3626, 0.1242], ["Mo", 0.3431, 0.0295, 0.0644], ["Te", 0.0075, 0.6959, 0.9994], ["Te", 0.007, 0.6964, 0.1252], ["Mo", 0.1745, 0.1971, 0.0623], ["Te", 0.8413, 0.8607, 0.9989], ["Te", 0.8409, 0.8652, 0.124], ["Mo", 0.3405, 0.5294, 0.0623], ["Te", 0.0086, 0.196, 0.9983], ["Te", 0.0024, 0.1983, 0.1208], ["Mo", 0.5067, 0.8623, 0.062], ["Te", 0.1762, 0.5319, 0.9988], ["Te", 0.1716, 0.5279, 0.1243], ["Mo", 0.5075, 0.3627, 0.0632], ["Te", 0.1788, 0.0299, 0.0027], ["Te", 0.1736, 0.0297, 0.1253], ["Mo", 0.6743, 0.6963, 0.0621], ["Te", 0.3419, 0.3625, 1.0], ["Te", 0.3394, 0.3625, 0.1255], ["Mo", 0.8378, 0.0281, 0.0599], ["Te", 0.5066, 0.6947, 0.9998], ["Te", 0.508, 0.6967, 0.1246], ["Mo", 0.674, 0.1953, 0.0617], ["Te", 0.3393, 0.8634, 0.0005], ["Te", 0.3409, 0.8607, 0.1261], ["Mo", 0.8404, 0.5293, 0.0622], ["Te", 0.5058, 0.1954, 0.0005], ["Te", 0.5103, 0.1969, 0.126], ["Mo", 0.0073, 0.8621, 0.0625], ["Te", 0.6728, 0.5287, 0.0002], ["Te", 0.675, 0.5303, 0.1254], ["Mo", 0.0063, 0.3655, 0.0598], ["Te", 0.6703, 0.0276, 0.9977], ["Te", 0.6741, 0.0283, 0.1242], ["O", 0.9652, 0.8228, 0.6867], ["O", 0.8865, 0.459, 0.4967], ["O", 0.5235, 0.6216, 0.737], ["Si", 0.9864, 0.7815, 0.2634], ["N", 0.1883, 0.386, 0.5299], ["O", 0.3388, 0.5502, 0.6397], ["O", 0.7938, 0.2905, 0.4273], ["O", 0.8514, 0.1511, 0.2864], ["O", 0.4611, 0.8015, 0.2296], ["N", 0.566, 0.0901, 0.7487], ["Si", 0.1684, 0.4742, 0.434], ["O", 0.9058, 0.7744, 0.7737], ["Si", 0.8938, 0.7118, 0.7233], ["O", 0.2538, 0.2673, 0.781], ["O", 0.6488, 0.8237, 0.8921], ["O", 0.2146, 0.6942, 0.6247], ["O", 0.6939, 0.9412, 0.6575], ["Si", 0.0392, 0.2757, 0.548], ["Si", 0.5262, 0.7147, 0.777], ["Si", 0.9508, 0.2998, 0.2939], ["O", 0.0236, 0.5915, 0.3245], ["O", 0.3319, 0.2688, 0.4893], ["N", 0.0631, 0.5657, 0.7921], ["O", 0.4289, 0.5218, 0.3061], ["O", 0.7559, 0.0898, 0.4917], ["Si", 0.0051, 0.8855, 0.6356], ["O", 0.3848, 0.3312, 0.2492], ["O", 0.6393, 0.6078, 0.8703], ["Si", 0.3232, 0.3002, 0.8321], ["O", 0.1543, 0.7347, 0.8678], ["Si", 0.2374, 0.9272, 0.5138], ["O", 0.906, 0.3303, 0.3443], ["Si", 0.0865, 0.5903, 0.8503], ["O", 0.3568, 0.9117, 0.711], ["Si", 0.0745, 0.603, 0.3757], ["O", 0.658, 0.7682, 0.8049], ["O", 0.7723, 0.4281, 0.574], ["O", 0.1953, 0.5524, 0.8615], ["Si", 0.1226, 0.2135, 0.3229], ["Si", 0.7857, 0.8392, 0.2925], ["O", 0.405, 0.8422, 0.8841], ["Si", 0.3658, 0.2032, 0.5319], ["Si", 0.629, 0.0066, 0.7716], ["O", 0.2431, 0.3858, 0.7045], ["O", 0.6056, 0.3286, 0.6362], ["O", 0.9509, 0.3943, 0.2556], ["Si", 0.7806, 0.8791, 0.6614], ["Si", 0.477, 0.0553, 0.699], ["O", 0.3301, 0.6493, 0.5598], ["O", 0.2736, 0.2926, 0.3324], ["N", 0.0892, 0.0729, 0.2936], ["O", 0.5431, 0.0365, 0.6529], ["O", 0.7282, 0.1037, 0.3665], ["O", 0.6351, 0.0229, 0.8289], ["O", 0.0878, 0.3043, 0.2915], ["O", 0.4003, 0.5169, 0.5013], ["O", 0.2867, 0.9726, 0.8735], ["O", 0.0542, 0.126, 0.207], ["Si", 0.9477, 0.886, 0.8105], ["Si", 0.7015, 0.756, 0.8575], ["O", 0.2858, 0.6752, 0.7386], ["Si", 0.902, 0.4411, 0.5518], ["O", 0.2799, 0.2945, 0.632], ["O", 0.956, 0.5059, 0.8774], ["Si", 0.5195, 0.3161, 0.6803], ["O", 0.018, 0.893, 0.2239], ["O", 0.1114, 0.035, 0.636], ["O", 0.8772, 0.9675, 0.7032], ["O", 0.9556, 0.5347, 0.4124], ["Si", 0.6085, 0.5968, 0.6985], ["O", 0.8557, 0.8259, 0.8563], ["O", 0.2361, 0.3872, 0.4357], ["O", 0.8474, 0.9385, 0.2483], ["O", 0.9566, 0.6515, 0.2407], ["Ga", 0.9101, 0.5109, 0.2772], ["Si", 0.3367, 0.6728, 0.6154], ["O", 0.6251, 0.1902, 0.5617], ["Ga", 0.1105, 0.8565, 0.4099], ["Ga", 0.9444, 0.0026, 0.379], ["O", 0.0284, 0.2031, 0.7423], ["O", 0.2369, 0.5854, 0.4744], ["O", 0.6676, 0.2851, 0.356], ["N", 0.7381, 0.5899, 0.7193], ["Si", 0.1623, 0.5493, 0.7542], ["Si", 0.7091, 0.4625, 0.7533], ["O", 0.5305, 0.1885, 0.2827], ["O", 0.4718, 0.392, 0.8251], ["Si", 0.4832, 0.8709, 0.2819], ["N", 0.9183, 0.3075, 0.5591], ["O", 0.7748, 0.0642, 0.7552], ["O", 0.3159, 0.8504, 0.8004], ["O", 0.3008, 0.0628, 0.3234], ["O", 0.9963, 0.1653, 0.507], ["Si", 0.6275, 0.312, 0.581], ["O", 0.5213, 0.3718, 0.3241], ["O", 0.0196, 0.5799, 0.5702], ["Si", 0.9017, 0.0594, 0.7469], ["Si", 0.342, 0.4264, 0.6607], ["Ga", 0.5673, 0.9018, 0.872], ["Si", 0.4027, 0.3783, 0.3041], ["Si", 0.0011, 0.0091, 0.2436], ["Si", 0.8754, 0.0867, 0.4752], ["O", 0.0392, 0.1742, 0.3693], ["O", 0.0521, 0.4773, 0.7155], ["N", 0.0749, 0.9581, 0.3768], ["N", 0.8013, 0.9347, 0.3384], ["O", 0.6506, 0.9928, 0.577], ["Ga", 0.7451, 0.1494, 0.5506], ["O", 0.8745, 0.8823, 0.6195], ["O", 0.1094, 0.8544, 0.2971], ["O", 0.431, 0.1603, 0.6875], ["Si", 0.2899, 0.5466, 0.5198], ["N", 0.2792, 0.3917, 0.8623], ["O", 0.8683, 0.7689, 0.2953], ["Si", 0.7725, 0.2518, 0.3726], ["N", 0.4904, 0.4489, 0.6753], ["Si", 0.3694, 0.8271, 0.7517], ["O", 0.1568, 0.7473, 0.3947], ["O", 0.6286, 0.9733, 0.2888], ["O", 0.091, 0.0074, 0.906], ["Si", 0.1201, 0.7173, 0.5905], ["O", 0.1643, 0.5386, 0.3856], ["Si", 0.6191, 0.323, 0.3094], ["Si", 0.9627, 0.5203, 0.7449], ["O", 0.8167, 0.4208, 0.7507], ["O", 0.9327, 0.0016, 0.7923], ["O", 0.8813, 0.9969, 0.4388], ["O", 0.4112, 0.6246, 0.8143], ["O", 0.0956, 0.941, 0.8218], ["O", 0.6235, 0.3971, 0.8936], ["O", 0.1428, 0.8881, 0.4731], ["O", 0.7371, 0.4261, 0.2807], ["Si", 0.2885, 0.3735, 0.4866], ["O", 0.0593, 0.1993, 0.5924], ["O", 0.6824, 0.7284, 0.6696], ["O", 0.7052, 0.4942, 0.8076], ["N", 0.5184, 0.8455, 0.7607], ["O", 0.452, 0.7535, 0.3171], ["O", 0.6414, 0.7309, 0.282], ["O", 0.3993, 0.9367, 0.2852], ["Si", 0.2808, 0.511, 0.8338], ["Si", 0.1729, 0.3099, 0.75], ["Ga", 0.5422, 0.1749, 0.8027], ["O", 0.3301, 0.0638, 0.2307], ["O", 0.0531, 0.7972, 0.6093], ["O", 0.4996, 0.3007, 0.5547], ["O", 0.2419, 0.1441, 0.565], ["Si", 0.3922, 0.065, 0.2813], ["O", 0.2786, 0.1701, 0.8578], ["O", 0.3547, 0.0661, 0.5155], ["O", 0.0242, 0.3818, 0.4512], ["Si", 0.754, 0.0389, 0.3211], ["O", 0.1954, 0.445, 0.7811], ["Si", 0.4908, 0.6629, 0.2876], ["Si", 0.6094, 0.4723, 0.8499], ["O", 0.5836, 0.3461, 0.7326], ["O", 0.977, 0.6436, 0.7204], ["Si", 0.146, 0.987, 0.3229], ["Si", 0.5852, 0.945, 0.6263], ["Si", 0.2947, 0.8511, 0.8564], ["O", 0.2187, 0.8248, 0.5511], ["Si", 0.1683, 0.1685, 0.6072], ["Si", 0.1869, 0.0203, 0.8647], ["O", 0.4632, 0.8012, 0.6278], ["N", 0.4306, 0.6689, 0.2327], ["Si", 0.9129, 0.4172, 0.447], ["H", 0.0665, 0.2021, 0.2218], ["H", 0.3347, 0.6194, 0.2312], ["H", 0.3364, 0.355, 0.2297], ["H", 0.3345, 0.1439, 0.2258], ["H", 0.2148, 0.3542, 0.8883], ["H", 0.9451, 0.5332, 0.9077], ["H", 0.009, 0.9324, 0.9061], ["H", 0.6099, 0.3146, 0.8853]]}, "structure_after_r2scan": {"lattice_angstrom": [[12.271, 0.0, 0.0], [-6.135, 10.627, 0.0], [0.0, 0.0, 28.696]], "sites_fractional": [["Mo", 0.1502, 0.7043, 0.0569], ["Te", 0.8187, 0.3749, 0.9915], ["Te", 0.8155, 0.3672, 0.117], ["Mo", 0.3231, 0.0378, 0.0578], ["Te", 0.9848, 0.7052, 0.9941], ["Te", 0.9831, 0.7012, 0.1206], ["Mo", 0.1509, 0.205, 0.0568], ["Te", 0.8227, 0.867, 0.993], ["Te", 0.8163, 0.8737, 0.1185], ["Mo", 0.3184, 0.5375, 0.0559], ["Te", 0.9884, 0.2057, 0.9915], ["Te", 0.9787, 0.2045, 0.1158], ["Mo", 0.4821, 0.8672, 0.0532], ["Te", 0.153, 0.5408, 0.9931], ["Te", 0.1493, 0.5349, 0.1184], ["Mo", 0.4852, 0.3702, 0.0561], ["Te", 0.1538, 0.0355, 0.9981], ["Te", 0.1546, 0.0387, 0.1201], ["Mo", 0.6513, 0.705, 0.0557], ["Te", 0.3174, 0.3694, 0.9939], ["Te", 0.3184, 0.3714, 0.119], ["Mo", 0.8172, 0.0358, 0.0522], ["Te", 0.4831, 0.6988, 0.9921], ["Te", 0.485, 0.7063, 0.1181], ["Mo", 0.6506, 0.2032, 0.052], ["Te", 0.3129, 0.8698, 0.9938], ["Te", 0.321, 0.869, 0.1197], ["Mo", 0.8177, 0.5377, 0.0561], ["Te", 0.4801, 0.2029, 0.9922], ["Te", 0.4917, 0.206, 0.1186], ["Mo", 0.9843, 0.8683, 0.0584], ["Te", 0.6511, 0.5384, 0.9938], ["Te", 0.6514, 0.5384, 0.1191], ["Mo", 0.9833, 0.3716, 0.0537], ["Te", 0.6467, 0.0299, 0.9878], ["Te", 0.6505, 0.0362, 0.1145], ["O", 0.9756, 0.8259, 0.688], ["O", 0.8933, 0.4606, 0.4984], ["O", 0.5354, 0.6286, 0.7387], ["Si", 0.971, 0.7681, 0.263], ["N", 0.1963, 0.3882, 0.5317], ["O", 0.3536, 0.5577, 0.6388], ["O", 0.7909, 0.2922, 0.4299], ["O", 0.8353, 0.1362, 0.2911], ["O", 0.4633, 0.7947, 0.2323], ["N", 0.5816, 0.0955, 0.7549], ["Si", 0.1676, 0.4692, 0.4344], ["O", 0.9112, 0.7783, 0.7749], ["Si", 0.9041, 0.7161, 0.7251], ["O", 0.2761, 0.2794, 0.7734], ["O", 0.665, 0.8357, 0.8931], ["O", 0.2246, 0.6988, 0.624], ["O", 0.7001, 0.9398, 0.6622], ["Si", 0.0477, 0.2789, 0.5505], ["Si", 0.5375, 0.7181, 0.7806], ["Si", 0.9356, 0.2856, 0.2958], ["O", 0.0186, 0.5793, 0.3243], ["O", 0.3383, 0.2708, 0.4902], ["N", 0.0783, 0.5699, 0.7948], ["O", 0.4166, 0.5042, 0.3058], ["O", 0.7665, 0.0933, 0.4948], ["Si", 0.0154, 0.8905, 0.6372], ["O", 0.3808, 0.3163, 0.249], ["O", 0.6501, 0.6151, 0.8701], ["Si", 0.344, 0.3016, 0.8245], ["O", 0.1696, 0.7297, 0.8733], ["Si", 0.2451, 0.9263, 0.5114], ["O", 0.8959, 0.3211, 0.3466], ["Si", 0.1003, 0.5875, 0.8537], ["O", 0.371, 0.9191, 0.7169], ["Si", 0.0749, 0.5966, 0.3747], ["O", 0.6726, 0.7741, 0.8059], ["O", 0.7782, 0.4287, 0.5756], ["O", 0.2064, 0.5448, 0.8633], ["Si", 0.1096, 0.2002, 0.3214], ["Si", 0.7741, 0.8253, 0.2971], ["O", 0.4226, 0.8498, 0.8876], ["Si", 0.3713, 0.2041, 0.5327], ["Si", 0.6403, 0.0075, 0.7785], ["O", 0.2451, 0.394, 0.7018], ["O", 0.6085, 0.3295, 0.6372], ["O", 0.9314, 0.3765, 0.257], ["Si", 0.7905, 0.8816, 0.6645], ["Si", 0.4919, 0.0616, 0.7052], ["O", 0.3397, 0.6535, 0.5591], ["O", 0.2605, 0.2761, 0.3306], ["N", 0.0751, 0.0605, 0.2912], ["O", 0.5566, 0.0413, 0.6587], ["O", 0.7278, 0.0955, 0.3738], ["O", 0.6425, 0.033, 0.8353], ["O", 0.0725, 0.2914, 0.2919], ["O", 0.4045, 0.5186, 0.5004], ["O", 0.2934, 0.9706, 0.8781], ["O", 0.0195, 0.1024, 0.2037], ["Si", 0.9608, 0.8877, 0.813], ["Si", 0.7136, 0.7653, 0.8593], ["O", 0.3004, 0.6811, 0.7414], ["Si", 0.9088, 0.4436, 0.5533], ["O", 0.2926, 0.2986, 0.6334], ["O", 0.9653, 0.498, 0.8768], ["Si", 0.5286, 0.3192, 0.6831], ["O", 0.9951, 0.8762, 0.2232], ["O", 0.1219, 0.0403, 0.6382], ["O", 0.8862, 0.9695, 0.7066], ["O", 0.9604, 0.5345, 0.4137], ["Si", 0.6189, 0.6004, 0.7009], ["O", 0.8677, 0.832, 0.8581], ["O", 0.2359, 0.3827, 0.437], ["O", 0.827, 0.9216, 0.2521], ["O", 0.9393, 0.6361, 0.2418], ["Ga", 0.898, 0.498, 0.2786], ["Si", 0.3477, 0.6788, 0.6148], ["O", 0.6326, 0.1914, 0.5636], ["Ga", 0.1146, 0.8515, 0.4062], ["Ga", 0.941, 0.9928, 0.3807], ["O", 0.0378, 0.2071, 0.7433], ["O", 0.2361, 0.5818, 0.4747], ["O", 0.6527, 0.2644, 0.3591], ["N", 0.7494, 0.5927, 0.7204], ["Si", 0.1763, 0.5552, 0.7562], ["Si", 0.7236, 0.4669, 0.7548], ["O", 0.5221, 0.1737, 0.284], ["O", 0.4919, 0.4017, 0.8206], ["Si", 0.472, 0.8554, 0.2854], ["N", 0.9273, 0.3117, 0.5614], ["O", 0.7866, 0.0613, 0.763], ["O", 0.3238, 0.8511, 0.8052], ["O", 0.2896, 0.0516, 0.3208], ["O", 0.0044, 0.1659, 0.5105], ["Si", 0.6331, 0.3129, 0.5822], ["O", 0.5062, 0.3517, 0.3269], ["O", 0.0246, 0.5829, 0.5721], ["Si", 0.9144, 0.0618, 0.7506], ["Si", 0.3523, 0.4326, 0.6611], ["Ga", 0.5932, 0.9342, 0.8893], ["Si", 0.3919, 0.3614, 0.3038], ["Si", 0.979, 0.9928, 0.2428], ["Si", 0.8844, 0.0869, 0.4783], ["O", 0.0312, 0.163, 0.3691], ["O", 0.0666, 0.4866, 0.7172], ["N", 0.0687, 0.947, 0.3747], ["N", 0.7929, 0.9218, 0.3433], ["O", 0.6676, 0.0019, 0.5822], ["Ga", 0.7559, 0.1545, 0.5532], ["O", 0.8848, 0.8885, 0.6219], ["O", 0.099, 0.8437, 0.2941], ["O", 0.4436, 0.1638, 0.6919], ["Si", 0.2952, 0.5485, 0.5197], ["N", 0.2846, 0.376, 0.8574], ["O", 0.859, 0.7574, 0.2981], ["Si", 0.7651, 0.2425, 0.3762], ["N", 0.4985, 0.4521, 0.6783], ["Si", 0.3808, 0.8317, 0.7572], ["O", 0.1613, 0.7426, 0.3915], ["O", 0.6132, 0.9576, 0.2989], ["O", 0.128, 0.0644, 0.8956], ["Si", 0.1281, 0.7212, 0.5908], ["O", 0.1627, 0.5304, 0.3855], ["Si", 0.6066, 0.3058, 0.3123], ["Si", 0.977, 0.5269, 0.748], ["O", 0.8309, 0.425, 0.7518], ["O", 0.9583, 0.0103, 0.7943], ["O", 0.8903, 0.9961, 0.4425], ["O", 0.4218, 0.6216, 0.8162], ["O", 0.1063, 0.9297, 0.8236], ["O", 0.6301, 0.4026, 0.8934], ["O", 0.1573, 0.8894, 0.4689], ["O", 0.7261, 0.4137, 0.2861], ["Si", 0.2931, 0.3737, 0.4874], ["O", 0.0688, 0.2047, 0.5955], ["O", 0.6938, 0.7301, 0.6709], ["O", 0.7252, 0.5027, 0.809], ["N", 0.5286, 0.8494, 0.7661], ["O", 0.4324, 0.7322, 0.3185], ["O", 0.6298, 0.7154, 0.2895], ["O", 0.3877, 0.9212, 0.2869], ["Si", 0.2917, 0.5049, 0.835], ["Si", 0.1829, 0.316, 0.7479], ["Ga", 0.5805, 0.178, 0.8136], ["O", 0.3269, 0.0474, 0.2287], ["O", 0.0635, 0.8029, 0.6104], ["O", 0.506, 0.3009, 0.5554], ["O", 0.2485, 0.149, 0.566], ["Si", 0.3836, 0.0504, 0.2804], ["O", 0.3146, 0.1658, 0.8411], ["O", 0.358, 0.0667, 0.5166], ["O", 0.0236, 0.3772, 0.4524], ["Si", 0.7438, 0.0256, 0.3276], ["O", 0.2075, 0.4474, 0.7811], ["Si", 0.4789, 0.6471, 0.2895], ["Si", 0.6242, 0.4815, 0.8494], ["O", 0.5977, 0.3516, 0.7341], ["O", 0.9898, 0.6506, 0.7243], ["Si", 0.135, 0.9761, 0.3198], ["Si", 0.5965, 0.9506, 0.6303], ["Si", 0.3074, 0.851, 0.8619], ["O", 0.2204, 0.8233, 0.5494], ["Si", 0.1781, 0.1733, 0.6091], ["Si", 0.2086, 0.029, 0.8602], ["O", 0.4724, 0.8082, 0.6276], ["N", 0.4314, 0.6611, 0.2332], ["Si", 0.9147, 0.4165, 0.4481], ["H", 0.0341, 0.1816, 0.2163], ["H", 0.336, 0.6125, 0.2294], ["H", 0.3485, 0.352, 0.2268], ["H", 0.3332, 0.1275, 0.2217], ["H", 0.2568, 0.353, 0.8911], ["H", 0.9474, 0.5025, 0.9092], ["H", 0.0499, 0.997, 0.9078], ["H", 0.6167, 0.3202, 0.8848]]}, "definitions": "The barrier for holes is the channel's valence edge less the insulator's, and that for electrons is the insulator's conduction edge less the channel's. By our own rule, the glass's valence edge passes over one filled level for every 20 anions, which in oxides usually puts it 0.2 to 0.7 eV under the highest, and with nitrogen can put it further. Its conduction edge passes over up to as many empty levels that are spread over fewer than ten atoms.", "run_times": ["r²SCAN and HSE06 on the channel in our DFT code, 2 runs (3 to 12 atoms): 17 to 235 s each on 16 vCPUs (AMD EPYC, Intel Xeon).", "melt, quench and vibrations of the glass with PET-MAD, 6 runs (117 atoms): 2,548 to 3,934 s each on 4 vCPUs (AMD EPYC).", "r²SCAN relaxation of the glass in our DFT code, 6 runs (117 atoms): 154 to 211 s each on 16 vCPUs (AMD EPYC).", "levels of the glass in our DFT code, once with HSE06 and twice with dielectric-dependent PBE0, 6 runs (117 atoms): 202 to 371 s each on 16 vCPUs (AMD EPYC).", "melt and quench of the film with PET-MAD, 16 runs (174 atoms): 1,606 to 3,369 s each on 4 vCPUs (AMD EPYC, Intel Xeon).", "relaxation of the sheet on the film with PET-MAD and D3, 16 runs (210 atoms): 471 to 1,171 s each on 4 vCPUs (AMD EPYC, Intel Xeon).", "r²SCAN+rVV10 relaxation of the stack in our DFT code, 16 runs (210 atoms): 83 to 332 s each on 16 vCPUs (AMD EPYC)."]}